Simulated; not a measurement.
{"material": "amorphous SiO₂/largely crystalline HfO₂ with an oxide layer of 75% Y and 25% Ga", "family": "dipole layers between amorphous silica and largely crystalline hafnia", "design": {"dopant": "Ga", "codopant": "Y", "share": 75}, "added_cations_1e14_per_cm2": {"Ga": 1.81, "Y": 5.44}, "method": "Learned potentials made this structure. NEP89 quenched the two films, and PET-MAD relaxed them, and then, with every mass set to 25 u, melted the middle of the stack at 5000 K, held it at 3200 K for 4.5 ps, cooled it to 1400 K in 9 ps and then to 100 K, and relaxed it. r²SCAN at 500 eV (PAW, Γ point, dipole correction) then relaxed it for up to 12 steps, towards 0.12 eV/Å. Atoms tagged 0 stayed where the potentials put them, and those tagged 2 moved as one body. The undoped stacks' and crystalline oxides' values were calculated beforehand in the DFT code, with the same PAW files. A threshold shift is the vacuum step of a blank, which is the same stack with a layer of HfO₂, less this stack's.", "check_against_measurements": "This method missed its check: for six elements, differences between mean shifts were 0.32 V off, where 0.25 was allowed and predicting no change gives 0.44. That supports a large change's direction, and not its size. The other quantities are unchecked. No measured shift was compared for Ga. Measured with Y alone, in other stacks: −0.14 V for 0.1 nm of its oxide, and −0.22 V for 0.7 nm (Zheng et al., IEEE Transactions on Electron Devices, 2022).", "limits": "There is no silicon channel, gate metal or fixed charge, and the layer was put at the interface by hand. The potentials have no explicit long-range electrostatics. PET-MAD's energies favour large dipoles more than r²SCAN's do, so it probably exaggerates differences between layers. The slab's free faces can set its gap. The melt's height is fixed by an assumed volume for each oxide, which the added thickness mostly repeats.", "note": "This is one small glass. Its step scatters from glass to glass by 0.6 to 1.2 V, depending on the layer, so only the mean of many is a prediction. A state's shares are as the DFT code divides it among the atoms, and another division would give other shares.", "zero_of_the_shifts": "The blank only adds HfO₂ to HfO₂, which should shift nothing, yet its vacuum step lies 0.26 ± 0.05 V from that of the stack with no layer, for an unknown cause. So the zero of these shifts is unsure by about that much, and those from the blank were mostly more negative than the measured ones. This layer's mean shift is negative from the blank and positive from the stack with no layer, so the calculation doesn't show which way it moves a threshold.", "threshold_shift_of_all_cells_V": {"mean": -0.229, "standard_error": 0.067, "cells": 128, "mean_from_the_stack_with_no_layer": 0.036}, "r2SCAN": {"vacuum_step_hafnia_less_silica_eV": -2.185, "slab_gap_eV": 3.777, "highest_filled_state_shares": {"O": 0.96, "Si": 0.04, "Hf": 0.0, "Ga": 0.0, "Y": 0.0}, "lowest_empty_state_shares": {"O": 0.5, "Si": 0.01, "Hf": 0.25, "Ga": 0.18, "Y": 0.06}, "threshold_shift_V": 0.344, "largest_force_left_eV_per_angstrom": 0.061, "dopants": {"Ga": {"effective_coordination_number": 3.99, "oxygen_bond_angstrom": 1.87, "share_of_its_oxygens_on_Si": 0.5, "share_of_its_oxygens_on_Hf": 0.5}, "Y": {"effective_coordination_number": 5.03, "oxygen_bond_angstrom": 2.264, "share_of_its_oxygens_on_Si": 0.56, "share_of_its_oxygens_on_Hf": 0.56}}, "Si_O_Si_bridges": 40, "oxygens_on_one_Si": 17, "O_O_bonds": 0}, "structure_from_the_learned_potentials": {"cell_angstrom": [10.5, 10.5, 29.0], "elements": "O Si O Si O O Si Si O Si O Si O O O O Si O O O O Si Si O O O Si O O O O O Si O O O O Si O O O O Si O O Si Si Si O O O Si O O Si O O O O O O Si Si O O O O O Si Si Si Si O Hf O O Hf O O O Hf Hf O O O Hf O Hf O Hf O O Hf O O O O Hf O O O O O Hf Hf O O Hf Hf O O Hf Hf O Hf O O Hf O O O O O O O O Hf O Hf O Hf O O O O O O Hf O O O Hf Hf Hf Ga O O O O Y O O O Y Y O O O Y Y Ga O Y O", "tags": "00111000011111000101011110011001010101110110101111110011011000000000001111222222211212111121222212111111212122222222212111122221112212121111211111111111111111111111", "positions_angstrom": [[10.264, 2.8, 5.346], [2.263, 7.018, 6.89], [4.431, 7.215, 15.718], [9.715, 5.841, 14.6], [3.557, 7.242, 10.828], [3.798, 2.827, 8.135], [10.419, 5.594, 7.385], [8.931, 3.667, 5.854], [3.517, 6.931, 5.887], [4.008, 7.411, 12.38], [5.441, 2.071, 9.69], [4.264, 3.286, 9.632], [6.439, 5.791, 9.893], [5.589, 10.136, 10.716], [2.628, 7.058, 8.47], [5.298, 7.05, 7.711], [6.586, 6.3, 8.303], [5.312, 3.313, 14.224], [7.691, 7.498, 8.368], [9.084, 6.618, 10.511], [1.378, 5.684, 6.707], [8.224, 0.47, 13.29], [5.35, 10.256, 12.307], [9.05, 2.884, 9.922], [9.494, 10.038, 13.443], [4.754, 1.205, 6.194], [3.985, 2.627, 6.53], [7.696, 0.725, 9.632], [2.908, 2.32, 14.879], [5.816, 10.239, 8.164], [1.142, 0.468, 5.976], [4.557, 8.903, 12.729], [9.658, 3.0, 8.416], [4.567, 1.118, 12.63], [2.437, 2.69, 5.982], [2.924, 4.074, 12.836], [10.167, 6.987, 8.162], [6.074, 5.285, 11.411], [2.947, 2.866, 10.581], [6.804, 10.186, 13.088], [7.506, 3.908, 5.068], [1.082, 9.089, 11.074], [6.08, 0.594, 9.516], [3.308, 9.922, 7.286], [10.3, 0.744, 10.352], [5.055, 7.336, 6.124], [0.329, 9.779, 9.842], [9.068, 7.528, 9.217], [4.014, 4.945, 9.321], [8.391, 1.569, 12.071], [9.408, 9.047, 9.551], [2.059, 3.939, 11.441], [1.452, 8.335, 6.382], [1.031, 9.946, 8.382], [3.023, 6.155, 9.758], [0.635, 3.501, 12.029], [5.306, 8.948, 5.9], [1.818, 5.331, 10.584], [5.279, 6.333, 12.412], [5.923, 6.235, 5.258], [10.247, 4.506, 8.568], [1.723, 9.815, 6.961], [6.281, 4.722, 5.829], [6.855, 5.044, 7.319], [4.933, 3.802, 5.901], [8.547, 2.899, 7.237], [9.44, 5.187, 6.164], [0.447, 2.175, 7.831], [0.943, 2.064, 6.261], [4.836, 10.209, 6.858], [4.378, 2.567, 15.408], [8.842, 1.372, 10.538], [0.763, 5.752, 15.249], [2.238, 6.442, 19.614], [0.679, 6.368, 23.868], [0.674, 8.81, 23.93], [9.428, 2.422, 23.507], [2.425, 6.417, 21.91], [4.174, 6.367, 23.867], [2.426, 1.17, 21.926], [2.425, 7.663, 23.499], [4.331, 4.044, 18.552], [3.889, 2.264, 19.379], [9.425, 9.142, 22.117], [7.321, 9.438, 16.41], [5.928, 2.422, 23.508], [3.94, 7.63, 19.872], [5.807, 1.382, 19.856], [2.186, 7.216, 17.612], [2.449, 7.092, 15.55], [5.922, 6.421, 21.909], [7.394, 3.044, 16.629], [0.678, 5.004, 22.392], [2.426, 3.888, 22.11], [7.676, 8.81, 23.932], [0.676, 3.566, 23.926], [7.704, 0.238, 20.262], [9.426, 7.666, 23.5], [7.984, 1.506, 14.558], [0.68, 10.424, 20.332], [7.622, 7.893, 20.053], [5.781, 8.363, 18.302], [0.977, 2.199, 19.289], [9.385, 6.675, 19.723], [4.176, 10.256, 22.408], [0.661, 7.715, 19.662], [9.428, 6.418, 21.913], [0.454, 3.901, 18.299], [7.677, 10.258, 22.41], [5.927, 3.892, 22.113], [7.677, 1.124, 23.885], [2.426, 2.42, 23.508], [0.676, 10.256, 22.409], [9.43, 3.888, 22.108], [7.679, 5.004, 22.389], [0.679, 1.123, 23.884], [4.174, 8.808, 23.928], [9.624, 1.168, 19.788], [4.177, 1.122, 23.883], [6.187, 3.214, 19.254], [4.306, 5.233, 20.228], [9.411, 5.311, 18.152], [0.487, 3.262, 16.518], [5.927, 9.146, 22.12], [7.68, 3.567, 23.923], [5.926, 1.174, 21.926], [5.925, 7.664, 23.499], [2.391, 4.694, 18.434], [7.73, 9.335, 18.544], [4.325, 10.409, 20.238], [4.176, 5.004, 22.391], [2.425, 9.143, 22.117], [9.055, 2.916, 19.049], [9.427, 1.169, 21.927], [1.246, 8.631, 15.444], [7.674, 6.37, 23.863], [2.61, 10.031, 18.294], [2.4, 0.906, 19.784], [0.575, 5.217, 20.228], [6.39, 0.562, 18.186], [4.175, 3.565, 23.924], [7.687, 4.2, 18.292], [6.974, 0.936, 16.267], [5.91, 6.736, 19.819], [4.387, 2.909, 12.635], [7.642, 5.328, 20.188], [5.163, 3.906, 11.225], [5.157, 1.174, 15.736], [7.354, 4.765, 12.288], [7.486, 3.799, 14.486], [2.731, 7.228, 13.406], [8.244, 5.978, 15.361], [6.066, 5.641, 18.033], [0.568, 8.608, 13.104], [1.186, 3.502, 14.471], [9.096, 7.924, 18.022], [9.561, 4.298, 13.973], [4.426, 3.586, 16.657], [9.464, 4.938, 11.614], [6.411, 7.348, 16.278], [4.107, 9.084, 18.803], [9.878, 6.764, 13.278], [0.628, 8.868, 17.684], [9.399, 0.043, 18.175]]}, "structure_after_r2SCAN": {"cell_angstrom": [10.5, 10.5, 29.0], "elements": "O Si O Si O O Si Si O Si O Si O O O O Si O O O O Si Si O O O Si O O O O O Si O O O O Si O O O O Si O O Si Si Si O O O Si O O Si O O O O O O Si Si O O O O O Si Si Si Si O Hf O O Hf O O O Hf Hf O O O Hf O Hf O Hf O O Hf O O O O Hf O O O O O Hf Hf O O Hf Hf O O Hf Hf O Hf O O Hf O O O O O O O O Hf O Hf O Hf O O O O O O Hf O O O Hf Hf Hf Ga O O O O Y O O O Y Y O O O Y Y Ga O Y O", "tags": "00111000011111000101011110011001010101110110101111110011011000000000001111222222211212111121222212111111212122222222212111122221112212121111211111111111111111111111", "positions_angstrom": [[10.264, 2.8, 5.346], [2.263, 7.018, 6.89], [4.628, 6.987, 15.5], [9.902, 5.618, 14.498], [3.744, 7.188, 10.732], [3.798, 2.827, 8.135], [10.419, 5.594, 7.385], [8.931, 3.667, 5.854], [3.517, 6.931, 5.887], [4.17, 7.33, 12.284], [5.558, 2.054, 9.613], [4.386, 3.27, 9.585], [6.51, 5.76, 9.869], [5.955, 10.114, 10.709], [2.628, 7.058, 8.47], [5.298, 7.05, 7.711], [6.586, 6.3, 8.303], [5.492, 3.082, 14.047], [7.691, 7.498, 8.368], [9.09, 6.592, 10.504], [1.378, 5.684, 6.707], [8.354, 0.285, 13.157], [5.5, 10.177, 12.252], [9.125, 2.863, 9.945], [9.593, 9.811, 13.192], [4.754, 1.205, 6.194], [3.985, 2.627, 6.53], [7.849, 0.764, 9.385], [3.084, 2.049, 14.594], [5.816, 10.239, 8.164], [1.142, 0.468, 5.976], [4.691, 8.824, 12.616], [9.658, 3.0, 8.416], [4.643, 1.003, 12.472], [2.437, 2.69, 5.982], [3.042, 4.04, 12.787], [10.167, 6.987, 8.162], [6.21, 5.216, 11.373], [3.109, 2.822, 10.582], [6.872, 10.09, 13.183], [7.506, 3.908, 5.068], [1.211, 8.998, 10.994], [6.229, 0.594, 9.454], [3.308, 9.922, 7.286], [10.389, 0.698, 10.381], [5.055, 7.336, 6.124], [0.383, 9.728, 9.842], [9.069, 7.517, 9.22], [4.115, 4.925, 9.259], [8.343, 1.395, 11.944], [9.438, 9.021, 9.604], [2.184, 3.908, 11.384], [1.452, 8.335, 6.382], [1.031, 9.946, 8.382], [3.122, 6.126, 9.695], [0.767, 3.399, 11.901], [5.306, 8.948, 5.9], [1.935, 5.302, 10.546], [5.434, 6.26, 12.385], [5.923, 6.235, 5.258], [10.247, 4.506, 8.568], [1.723, 9.815, 6.961], [6.281, 4.722, 5.829], [6.855, 5.044, 7.319], [4.933, 3.802, 5.901], [8.547, 2.899, 7.237], [9.44, 5.187, 6.164], [0.447, 2.175, 7.831], [0.943, 2.064, 6.261], [4.836, 10.209, 6.858], [4.543, 2.273, 15.174], [8.919, 1.306, 10.445], [0.954, 5.531, 15.129], [2.542, 6.199, 19.373], [0.996, 6.108, 23.601], [0.99, 8.55, 23.662], [9.745, 2.162, 23.24], [2.741, 6.158, 21.642], [4.491, 6.107, 23.599], [2.742, 0.91, 21.658], [2.741, 7.404, 23.231], [4.64, 3.789, 18.313], [4.204, 2.022, 19.174], [9.742, 8.882, 21.849], [7.575, 9.176, 16.167], [6.244, 2.162, 23.24], [4.245, 7.38, 19.636], [6.111, 1.133, 19.604], [2.48, 7.007, 17.421], [2.638, 6.879, 15.368], [6.239, 6.162, 21.641], [7.564, 2.777, 16.421], [0.995, 4.745, 22.124], [2.742, 3.628, 21.843], [7.993, 8.55, 23.664], [0.993, 3.307, 23.658], [8.017, -0.024, 20.0], [9.742, 7.406, 23.232], [8.311, 1.315, 14.44], [0.993, 10.162, 20.051], [7.915, 7.635, 19.788], [6.073, 8.1, 18.058], [1.28, 1.946, 19.049], [9.683, 6.422, 19.461], [4.492, 9.997, 22.14], [0.957, 7.454, 19.461], [9.745, 6.158, 21.645], [0.752, 3.66, 18.087], [7.994, 9.998, 22.142], [6.244, 3.633, 21.845], [7.994, 0.865, 23.617], [2.743, 2.16, 23.24], [0.992, 9.997, 22.141], [9.746, 3.628, 21.841], [7.996, 4.744, 22.122], [0.996, 0.863, 23.617], [4.491, 8.548, 23.66], [9.931, 0.922, 19.521], [4.494, 0.862, 23.616], [6.498, 2.959, 19.022], [4.615, 4.98, 19.987], [9.71, 5.064, 17.899], [0.732, 2.976, 16.326], [6.244, 8.886, 21.853], [7.996, 3.307, 23.655], [6.243, 0.914, 21.658], [6.242, 7.404, 23.231], [2.694, 4.457, 18.21], [8.036, 9.08, 18.276], [4.637, 10.146, 19.983], [4.492, 4.744, 22.123], [2.742, 8.883, 21.849], [9.356, 2.674, 18.807], [9.744, 0.909, 21.659], [1.447, 8.425, 15.301], [7.991, 6.11, 23.595], [2.942, 9.8, 18.036], [2.713, 0.666, 19.524], [0.874, 4.955, 19.981], [6.68, 0.31, 17.938], [4.492, 3.305, 23.656], [7.984, 3.944, 18.032], [7.149, 0.659, 16.006], [6.207, 6.474, 19.558], [4.453, 2.797, 12.492], [7.944, 5.072, 19.924], [5.279, 3.865, 11.155], [5.318, 0.88, 15.509], [7.502, 4.662, 12.205], [7.677, 3.548, 14.296], [2.87, 7.109, 13.258], [8.426, 5.728, 15.256], [6.322, 5.362, 17.782], [0.726, 8.429, 12.984], [1.352, 3.272, 14.299], [9.423, 7.687, 17.789], [9.737, 4.1, 13.843], [4.569, 3.252, 16.45], [9.608, 4.878, 11.497], [6.619, 7.108, 16.007], [4.409, 8.825, 18.551], [10.051, 6.571, 13.196], [0.922, 8.685, 17.521], [9.691, -0.195, 17.916]]}, "run_times": ["melt and quench of 2 cells with the learned potential PET-MAD, 64 runs (164 atoms): 2,831 to 5,038 s each on 4 vCPUs (AMD EPYC, Intel Xeon).", "r²SCAN relaxation, 128 runs (164 atoms): 103 to 878 s each on 16 vCPUs (AMD EPYC, Intel Xeon).", "HSE06 single point, 4 runs (164 atoms): 434 to 702 s each on 16 vCPUs (AMD EPYC, Intel Xeon)."]}